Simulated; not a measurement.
{"material": "amorphous Hf₀.₇Ta₀.₃O₁.₃₁N₀.₅₆ on monolayer MoS₂", "family": "amorphous insulators on monolayer channels", "design": {"channel": "MoS2", "host": "Hf", "guest": "Ta", "share": 0.3, "nitrogen": 0.3}, "what": "one cell of amorphous Hf₀.₇Ta₀.₃O₁.₃₁N₀.₅₆", "formula": "Hf26Ta11N21O48", "method": "Quenched from the melt with the learned potential PET-MAD, which also gave the vibrations, and relaxed with its cell in r²SCAN (our DFT code). The gap with vibrations is from one snapshot, so its difference from the gap at rest is noisy. A gap is at Γ. It passes over one filled level for every 20 anions, and up to as many empty ones that are spread over fewer than ten atoms. The optical permittivity is from r²SCAN in VASP.", "check_against_measurements": {"summary": "This method failed its check, against 20 barriers for holes by photoemission on MoS₂ and WS₂ of one or more layers. A change of insulator was 1.31 eV off (root mean square), where 0.5 was allowed and predicting no change gives 1.28. The values were 1.0 eV off, and the worst, one each of TiO₂ and ZnO, 2.5 eV. Three changes of channel on silica were 0.95 eV off, against 0.57. Six conduction edges by internal photoemission were from 0.4 eV too low to 1.4 eV too high. These figures are from before hydrogen was tethered to the anions in the melt. The channel's gap, which the barrier for electrons subtracts, is unchecked, as are the density, the permittivity and the bonds.", "properties": {}}, "caveats": ["By our own rule, a cell is partly crystallised if its cations' strongest Bragg peak is over half a perfect crystal's. Glassy ones have 0.15 to 0.4 of it, and some lie between.", "The hybrid's gaps of these glasses can miss those of real films by about 2 eV either way. Silica's is 9.9 eV against a measured 8.9 (Afanas'ev and Stesmans, 2000)."], "quench_ps": 13.8, "partly_crystallised": false, "density_g_cm3": 8.939, "optical_permittivity_zz": 5.069, "gap_ev": {"r2scan": 2.974, "hse06": 3.786, "dielectric_dependent_pbe0": 4.12, "dielectric_dependent_pbe0_with_vibrations": 4.056}, "cations": {"Hf": {"anions_around": 6.077, "median_bond_angstrom": 2.129}, "Ta": {"anions_around": 5.727, "median_bond_angstrom": 2.017}}, "largest_force_left_ev_angstrom": 0.05, "structure_from_learned_potential": {"lattice_angstrom": [[11.267, 0.0, 0.0], [0.0, 11.267, 0.0], [0.0, 0.0, 11.267]], "sites_fractional": [["O", 0.183, 0.7375, 0.0274], ["O", 0.9849, 0.2595, 0.1435], ["O", 0.7681, 0.8518, 0.5211], ["O", 0.5873, 0.1564, 0.5196], ["N", 0.1327, 0.9977, 0.4776], ["N", 0.6133, 0.5662, 0.2302], ["Ta", 0.7094, 0.0375, 0.4403], ["Ta", 0.0058, 0.7912, 0.0409], ["Hf", 0.6322, 0.7497, 0.6141], ["O", 0.5407, 0.6887, 0.4676], ["Hf", 0.7318, 0.9905, 0.9892], ["O", 0.4041, 0.7159, 0.0541], ["N", 0.7332, 0.3914, 0.0805], ["Ta", 0.7829, 0.4859, 0.498], ["Ta", 0.113, 0.8421, 0.5536], ["O", 0.6171, 0.7053, 0.7928], ["Hf", 0.2614, 0.5634, 0.0803], ["O", 0.7782, 0.6531, 0.0994], ["N", 0.3561, 0.2602, 0.7967], ["O", 0.4685, 0.4475, 0.4473], ["Hf", 0.4302, 0.8477, 0.4383], ["Hf", 0.4717, 0.59, 0.3316], ["Hf", 0.6156, 0.7414, 0.1546], ["O", 0.9765, 0.4885, 0.2664], ["N", 0.8774, 0.0003, 0.3625], ["N", 0.1928, 0.4327, 0.4039], ["Hf", 0.3167, 0.6778, 0.6453], ["O", 0.0309, 0.1868, 0.6616], ["O", 0.2636, 0.7548, 0.483], ["N", 0.9874, 0.7531, 0.2166], ["Hf", 0.7733, 0.6952, 0.9158], ["O", 0.9288, 0.4373, 0.5612], ["O", 0.9737, 0.9345, 0.6314], ["N", 0.3963, 0.4955, 0.186], ["Ta", 0.2165, 0.1001, 0.0841], ["N", 0.6079, 0.3242, 0.8293], ["Hf", 0.3112, 0.8179, 0.1783], ["N", 0.7961, 0.0932, 0.5837], ["O", 0.4182, 0.8695, 0.8615], ["Hf", 0.3096, 0.4383, 0.8138], ["N", 0.0171, 0.7389, 0.4621], ["O", 0.2464, 0.2216, 0.5656], ["O", 0.2273, 0.6647, 0.2383], ["Ta", 0.9487, 0.096, 0.2221], ["Hf", 0.6677, 0.215, 0.6758], ["Hf", 0.9794, 0.0879, 0.5134], ["Hf", 0.2236, 0.855, 0.8699], ["N", 0.4495, 0.7971, 0.6319], ["O", 0.6272, 0.8379, 0.9976], ["N", 0.3628, 0.6217, 0.8243], ["Ta", 0.482, 0.7131, 0.895], ["O", 0.7854, 0.5423, 0.8347], ["Hf", 0.0847, 0.3377, 0.0025], ["Hf", 0.5753, 0.2956, 0.4008], ["O", 0.3672, 0.1908, 0.0621], ["O", 0.383, 0.0048, 0.5367], ["O", 0.9517, 0.3756, 0.8924], ["O", 0.2876, 0.9504, 0.0518], ["N", 0.461, 0.7654, 0.2668], ["O", 0.8155, 0.6147, 0.3798], ["O", 0.6894, 0.1628, 0.3208], ["O", 0.8176, 0.2857, 0.7449], ["Hf", 0.348, 0.305, 0.2067], ["Hf", 0.2031, 0.1767, 0.753], ["O", 0.1878, 0.483, 0.9364], ["O", 0.8535, 0.8618, 0.0063], ["O", 0.7355, 0.4008, 0.3487], ["O", 0.2706, 0.011, 0.7685], ["Ta", 0.5444, 0.4607, 0.0988], ["O", 0.5888, 0.6005, 0.9913], ["Hf", 0.798, 0.5208, 0.2143], ["Ta", 0.4891, 0.2313, 0.8992], ["N", 0.3904, 0.2475, 0.3838], ["O", 0.6074, 0.1346, 0.0119], ["O", 0.0701, 0.9061, 0.9248], ["O", 0.5787, 0.9414, 0.4195], ["O", 0.6341, 0.9262, 0.6832], ["O", 0.9572, 0.6647, 0.9536], ["Ta", 0.8104, 0.9414, 0.6942], ["O", 0.6735, 0.3584, 0.5572], ["N", 0.1841, 0.4058, 0.1468], ["Hf", 0.447, 0.9669, 0.7031], ["N", 0.8143, 0.085, 0.1219], ["Hf", 0.0726, 0.6369, 0.3227], ["O", 0.822, 0.7949, 0.7682], ["O", 0.4308, 0.4065, 0.9683], ["O", 0.0633, 0.005, 0.147], ["O", 0.7222, 0.5942, 0.6007], ["O", 0.987, 0.206, 0.3713], ["Hf", 0.0826, 0.34, 0.2859], ["Hf", 0.6881, 0.2241, 0.1458], ["Ta", 0.3111, 0.3676, 0.4967], ["Hf", 0.8627, 0.8075, 0.3591], ["O", 0.1498, 0.361, 0.7553], ["Hf", 0.7674, 0.3885, 0.8941], ["N", 0.1507, 0.18, 0.9464], ["O", 0.7909, 0.0393, 0.8309], ["O", 0.3192, 0.944, 0.3127], ["N", 0.538, 0.3106, 0.1999], ["O", 0.7222, 0.8289, 0.2556], ["O", 0.3168, 0.4873, 0.632], ["Hf", 0.979, 0.3488, 0.7084], ["O", 0.5387, 0.1118, 0.7753], ["Hf", 0.2792, 0.0928, 0.414], ["N", 0.1804, 0.7775, 0.7075], ["N", 0.2073, 0.1761, 0.2437]]}, "structure_after_r2scan": {"lattice_angstrom": [[11.665, 0.009, -0.068], [0.009, 11.175, 0.254], [-0.068, 0.254, 10.969]], "sites_fractional": [["O", 0.1722, 0.7374, 0.0238], ["O", 0.997, 0.2679, 0.1291], ["O", 0.7873, 0.8481, 0.525], ["O", 0.5914, 0.1356, 0.5347], ["N", 0.1336, 0.9972, 0.4775], ["N", 0.6074, 0.5639, 0.2414], ["Ta", 0.7094, 0.0198, 0.4599], ["Ta", 0.0001, 0.7929, 0.0351], ["Hf", 0.6203, 0.7656, 0.603], ["O", 0.4699, 0.6743, 0.4897], ["Hf", 0.7313, 0.9948, 0.9909], ["O", 0.3872, 0.7175, 0.0387], ["N", 0.727, 0.3898, 0.0884], ["Ta", 0.7632, 0.4825, 0.5081], ["Ta", 0.1173, 0.8366, 0.5561], ["O", 0.6246, 0.7303, 0.7913], ["Hf", 0.2598, 0.5724, 0.0752], ["O", 0.7743, 0.6537, 0.111], ["N", 0.3624, 0.2553, 0.7891], ["O", 0.4725, 0.4393, 0.4474], ["Hf", 0.4215, 0.8554, 0.4337], ["Hf", 0.4582, 0.5875, 0.3274], ["Hf", 0.6231, 0.7463, 0.1669], ["O", 0.978, 0.4923, 0.2676], ["N", 0.883, 0.0013, 0.3581], ["N", 0.2023, 0.438, 0.39], ["Hf", 0.3353, 0.6787, 0.6347], ["O", 0.0338, 0.1892, 0.6563], ["O", 0.2598, 0.7689, 0.4784], ["N", 0.9941, 0.7555, 0.217], ["Hf", 0.7654, 0.6921, 0.9226], ["O", 0.9092, 0.4491, 0.5751], ["O", 0.9814, 0.9275, 0.633], ["N", 0.3974, 0.4963, 0.1748], ["Ta", 0.2134, 0.1022, 0.0846], ["N", 0.6229, 0.2993, 0.841], ["Hf", 0.3163, 0.8197, 0.1708], ["N", 0.8111, 0.0932, 0.5787], ["O", 0.4076, 0.8765, 0.8636], ["Hf", 0.3242, 0.4375, 0.8089], ["N", 0.0223, 0.7311, 0.4657], ["O", 0.2392, 0.2248, 0.5595], ["O", 0.2367, 0.6685, 0.2424], ["Ta", 0.949, 0.1049, 0.2136], ["Hf", 0.6812, 0.1881, 0.6944], ["Hf", 0.9826, 0.0863, 0.5076], ["Hf", 0.2176, 0.8564, 0.8678], ["N", 0.4526, 0.8167, 0.6427], ["O", 0.6295, 0.844, 0.0041], ["N", 0.3949, 0.6112, 0.8087], ["Ta", 0.4852, 0.7227, 0.8858], ["O", 0.7639, 0.5392, 0.844], ["Hf", 0.0975, 0.3515, 0.9792], ["Hf", 0.5714, 0.2829, 0.4115], ["O", 0.3651, 0.1876, 0.0627], ["O", 0.3842, 0.0123, 0.525], ["O", 0.9518, 0.3895, 0.8901], ["O", 0.2757, 0.9521, 0.0422], ["N", 0.4663, 0.7721, 0.2616], ["O", 0.811, 0.6079, 0.3829], ["O", 0.6764, 0.1434, 0.3289], ["O", 0.8252, 0.2771, 0.7529], ["Hf", 0.3503, 0.3069, 0.2028], ["Hf", 0.2025, 0.183, 0.7489], ["O", 0.2063, 0.4986, 0.9204], ["O", 0.8531, 0.8696, 0.0142], ["O", 0.7314, 0.3916, 0.3582], ["O", 0.2621, 0.0136, 0.7579], ["Ta", 0.5501, 0.4632, 0.1041], ["O", 0.5847, 0.615, 0.9971], ["Hf", 0.7985, 0.5131, 0.2248], ["Ta", 0.4901, 0.2244, 0.9046], ["N", 0.3912, 0.2445, 0.3859], ["O", 0.5962, 0.1194, 0.0312], ["O", 0.0635, 0.9052, 0.9087], ["O", 0.5874, 0.8988, 0.4462], ["O", 0.6574, 0.9402, 0.6603], ["O", 0.9463, 0.6619, 0.9615], ["Ta", 0.8259, 0.9344, 0.695], ["O", 0.6691, 0.3431, 0.5704], ["N", 0.1857, 0.4121, 0.1339], ["Hf", 0.4311, 0.9835, 0.7041], ["N", 0.8159, 0.1021, 0.1128], ["Hf", 0.0813, 0.6365, 0.3258], ["O", 0.8339, 0.7918, 0.7821], ["O", 0.4485, 0.397, 0.9596], ["O", 0.062, 0.0152, 0.1417], ["O", 0.6848, 0.5984, 0.5858], ["O", 0.9911, 0.2097, 0.3626], ["Hf", 0.0862, 0.3456, 0.2746], ["Hf", 0.6778, 0.2156, 0.1552], ["Ta", 0.3134, 0.3678, 0.4916], ["Hf", 0.8759, 0.81, 0.357], ["O", 0.1458, 0.3607, 0.7678], ["Hf", 0.7725, 0.3791, 0.9018], ["N", 0.1527, 0.1832, 0.9423], ["O", 0.7817, 0.044, 0.8237], ["O", 0.3188, 0.9522, 0.3], ["N", 0.535, 0.309, 0.2055], ["O", 0.7278, 0.8352, 0.2644], ["O", 0.3141, 0.4866, 0.6246], ["Hf", 0.9759, 0.3456, 0.7095], ["O", 0.5392, 0.0961, 0.7895], ["Hf", 0.2707, 0.095, 0.4076], ["N", 0.1946, 0.7693, 0.708], ["N", 0.2081, 0.1847, 0.2421]]}, "run_times": ["r²SCAN and HSE06 on the channel in our DFT code, 2 runs (3 to 12 atoms): 8 to 30 s each on 16 vCPUs (AMD EPYC, Intel Xeon).", "melt, quench and vibrations of the glass with PET-MAD, 6 runs (106 atoms): 1,118 to 2,559 s each on 4 vCPUs (AMD EPYC, Intel Xeon).", "r²SCAN relaxation of the glass in our DFT code, 6 runs (106 atoms): 169 to 480 s each on 16 vCPUs (AMD EPYC).", "levels of the glass in our DFT code, once with HSE06 and twice with dielectric-dependent PBE0, 6 runs (106 atoms): 411 to 628 s each on 16 vCPUs (AMD EPYC).", "melt and quench of the film with PET-MAD, 16 runs (126 atoms): 1,849 to 2,715 s each on 4 vCPUs (AMD EPYC).", "relaxation of the sheet on the film with PET-MAD and D3, 16 runs (162 atoms): 341 to 681 s each on 4 vCPUs (AMD EPYC, Intel Xeon).", "r²SCAN+rVV10 relaxation of the stack in our DFT code, 16 runs (162 atoms): 91 to 191 s each on 16 vCPUs (AMD EPYC)."]}